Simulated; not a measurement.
{"formula": "Co2ZnGa", "space_group": "I4/mmm", "property": "altermagnetism and spin splitting", "method": {"name": "r²SCAN", "program": "dft", "known_error": "Its classing of a given order agreed with a second analysis for all 137 antiferromagnets in our tests, so it is as sure as the calculated order and structure."}, "notes": ["In the calculated order, spins are opposed in all of the Co–Co pairs at 2.81 Å and in none at 2.98 Å. The real crystal's pattern can be another.", "The remaining notes are on the crystal's structure and ground state.", "r²SCAN puts the magnetic metals Cr, Fe and Co too low in energy beside many of their compounds, so one that has been made can seem unstable, most of all where that element is among its competing phases.", "r²SCAN can give a metal moments that are too large, or that the real one lacks, and can choose the wrong order."], "caution": "The crystal's structure or ground state is in some doubt; see the notes after the results.", "values": {"is_altermagnet": false, "largest_spin_moment_within_a_sphere_μB": 1.16}, "structure": {"cell": {"a": 3.971, "c": 5.958}, "sites": [["Co", "4d", 0, 0.5, 0.25], ["Zn", "2a", 0, 0, 0], ["Ga", "2b", 0, 0, 0.5]], "relaxed_in": "r²SCAN", "starting_structure": "a calculated one from the Open Quantum Materials Database"}, "ground_state": {"method": "r²SCAN", "program": "dft", "energy_above_hull_meV_per_atom": 49, "magnetic_order": "antiferromagnetic"}, "notes_on_the_results": {"notes": ["It isn't an altermagnet, since a translation takes one spin's atoms to the other's, which makes the two spins' bands the same at every k-point. None of the orders that were searched is one.", "The remaining notes are on the crystal's structure and ground state.", "The crystal's relaxation began in space group Fm-3m with 4 atoms in the primitive cell, and didn't keep that symmetry.", "Against the structure on which the magnetic orders were first compared, the lowest one's relaxation strains the crystal by up to 4.9%."]}}